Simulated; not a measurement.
{"formula": "Pd3Au3Al", "space_group": "Cmmm", "property": "electric field gradients and quadrupole couplings", "method": {"name": "r²SCAN", "program": "our DFT code", "known_error": "These runs use's own PAW data, which differ from the ground state's."}, "notes": ["The gradients are for atoms at rest. Vzz is the tensor's principal value of largest size. A coupling is the size of eQVzz/h, for the isotope's tabulated quadrupole moment Q (Stone, IAEA, INDC(NDS)-0833, 2021). A site's number counts its element's sites in the structure's order.", "Spin–orbit coupling is left out, which can move the gradients at and beside Au. In our tests it moved some heavy elements' by next to nothing, and Bi's in Bi₂Se₃ by over half."], "caution": "Some of these results are doubtful; see the notes after them.", "values": {"sites": {"Pd1": {"Vzz_1e21_V_per_m2": -3.39, "asymmetry": 0.4, "isotope": "105Pd", "quadrupole_coupling_size_MHz": 54.1, "highest_NQR_line_MHz": 15.8}, "Pd2": {"Vzz_1e21_V_per_m2": 4.63, "asymmetry": 0.48, "isotope": "105Pd", "quadrupole_coupling_size_MHz": 73.9, "highest_NQR_line_MHz": 21.3}, "Au1": {"Vzz_1e21_V_per_m2": -10.7, "asymmetry": 0.17, "Vzz_axis": "along b", "isotope": "197Au", "quadrupole_coupling_size_MHz": 141, "highest_NQR_line_MHz": 71.0}, "Au2": {"Vzz_1e21_V_per_m2": -15.3, "asymmetry": 0.05, "Vzz_axis": "along b", "isotope": "197Au", "quadrupole_coupling_size_MHz": 203, "highest_NQR_line_MHz": 101}, "Au3": {"Vzz_1e21_V_per_m2": -8.41, "asymmetry": 0.29, "Vzz_axis": "along a", "isotope": "197Au", "quadrupole_coupling_size_MHz": 111, "highest_NQR_line_MHz": 56.4}, "Al": {"Vzz_1e21_V_per_m2": -1.13, "asymmetry": 0.06, "isotope": "27Al", "quadrupole_coupling_size_MHz": 4.02, "highest_NQR_line_MHz": 1.21}}}, "structure": {"cell": {"a": 7.878, "b": 8.562, "c": 6.95}, "sites": [["Pd", "4k", 0, 0, 0.2873], ["Pd", "8m", 0.25, 0.25, 0.2726], ["Au", "4g", 0.2618, 0, 0], ["Au", "4h", 0.3179, 0, 0.5], ["Au", "4i", 0, 0.2519, 0], ["Al", "4j", 0, 0.2394, 0.5]], "relaxed_in": "r²SCAN", "starting_structure": "a calculated one from the Alexandria database"}, "ground_state": {"method": "r²SCAN", "program": "our DFT code", "energy_above_hull_meV_per_atom": 92, "magnetic_order": "none"}, "notes_on_the_results": {"notes": ["By Löwdin's projections in our DFT code, Au1's d orbitals hold 9.76 electrons, and dxy + dx²−y² − (dxz + dyz)/2 − dz² is +0.03, with z along the axis of Vzz; Au2's d orbitals hold 9.69 electrons, and dxy + dx²−y² − (dxz + dyz)/2 − dz² is +0.07, with z along the axis of Vzz; Au3's d orbitals hold 9.75 electrons, and dxy + dx²−y² − (dxz + dyz)/2 − dz² is +0.01, with z along the axis of Vzz. These counts move charge from anions to cations, so they compare only between sites with like neighbours, and to about 0.03 electron. A positive imbalance makes Vzz more positive, but uneven p orbitals, which aren't counted, often outweigh it.", "The gradient at Pd1 and Pd2 is what is left of large parts that cancel. In our repeats of gradients over 0.3 × 10²¹ V/m² that passed our other checks, our DFT code's and VASP's sizes differed by over a quarter at 3 of 36 sites of Pd.", "The gradient at Au1, Au2 and Au3 is less sure than the known error says. Those of linear gold(I) were 11 to 38% too small, and those of square-planar gold(III) up to 1.9 mm/s off, most of all where the measured one is near zero.", "At Pd1, Pd2 and Al, a coarser mesh of k-points may change the gradient by up to a quarter, or by 0.04 × 10²¹ V/m² where it is small."]}, "run_times": {"this_property": ["Our DFT code, r²SCAN single point with electric field gradients (14 atoms, 768 k-points): 2.3 min on 4 vCPUs (Intel Xeon).", "Our DFT code, r²SCAN single point with electric field gradients on a coarser k-mesh as a check (14 atoms, 392 k-points): 93 s on 4 vCPUs (Intel Xeon).", "Our DFT code, r²SCAN single point (14 atoms, 392 k-points): 36 s on 16 vCPUs (Intel Xeon).", "Together these used 25 vCPU-minutes."]}}